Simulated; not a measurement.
{"formula": "La3Ag2Au", "space_group": "Cmmm", "property": "relaxed structure and formation energy", "method": {"name": "r²SCAN", "program": "our DFT code", "known_error": "On alloys and other crystals with few anions or none in our tests, it missed measured formation enthalpies by 0.05 eV per atom and volumes by 1.5% on average. Its competing phases and elements may have used any of our builds. Put on one zero, their energies agreed within 0.13 meV per atom in nine of ten, but about one magnetic run in fifty ended in another state."}, "notes": ["A learned potential took the relaxation's first steps, and DFT finished it. No distortion of lower symmetry was looked for, except any that an order of spins or orbitals brings, so the crystal may be unstable against one.", "The values with spin–orbit coupling rest on a further run, with no atom moved. All the others leave it out. In our tests on six compounds, our DFT code and VASP differed by 0.01 eV per atom on average in the coupling's effect on the formation energy.", "The hull is built from a list of measured and predicted phases of these elements, in the same method. Most of those were relaxed by a learned potential and then loosely by DFT, which in a few left the potential's cell as it was.", "In our tests the cohesive energies of 22 transition metals missed by 0.4 eV per atom on average, and a compound carries its elements' errors in proportion.", "The states at the Fermi level are averaged over about 0.1 eV.", "A label such as La1 counts that element's sites, in the structure's order.", "The formation energy is relative to double hcp La, fcc Ag and fcc Au.", "Our list of phases has no other structure of this formula, so none was compared."], "values": {"formation_energy_eV_per_atom": -0.459, "energy_above_hull_meV_per_atom": 21, "cohesive_energy_eV_per_atom": 3.95, "band_gap_eV": 0.0, "states_at_fermi_level_per_eV_per_atom": 0.76, "unenhanced_sommerfeld_coefficient_mJ_per_K2_per_mol_of_atoms": 1.8, "density_g_per_cm3": 8.37, "volume_Å3_per_atom": 27.42, "magnetic_order": "none", "formation_energy_with_spin_orbit_eV_per_atom": -0.469, "band_gap_with_spin_orbit_eV": 0.0, "states_at_fermi_level_with_spin_orbit_per_eV_per_atom": 0.76, "dimensions_of_bonding": 3, "is_polar": false, "nearest_neighbours_Å": {"La–Au": 3.22, "La–Ag": 3.26}, "neighbours": {"La1": "4 Au at 3.28 Å, 4 Ag at 3.42 Å and 6 La (4 at 3.71 and 2 at 3.83 Å)", "La2": "2 Au at 3.22 Å, 6 Ag (2 at 3.26 and 4 at 3.29 Å) and 6 La (2 at 3.71, 2 at 3.83 and 2 at 3.93 Å)", "Ag": "8 La (2 at 3.26, 4 at 3.29 and 2 at 3.42 Å) and 2 Ag at 3.58 Å", "Au": "8 La (4 at 3.22 and 4 at 3.28 Å) [cube]"}, "shortest_distances_of_other_pairs_Å": {"Au–Au": 3.83, "Ag–Au": 3.89}, "lowest_mixture_of_other_formulas": [{"formula": "La4Ag3Au", "space_group": "Pm", "share_of_atoms": 0.667, "formation_energy_eV_per_atom": -0.427, "structure_is_from": "OQMD"}, {"formula": "La2AgAu", "space_group": "P2_1/m", "share_of_atoms": 0.333, "formation_energy_eV_per_atom": -0.585, "structure_is_from": "OQMD"}], "energy_above_that_mixture_meV_per_atom": 21}, "structure": {"cell": {"a": 5.334, "b": 16.113, "c": 3.828}, "sites": [["La", "2a", 0, 0, 0], ["La", "4i", 0, 0.3397, 0], ["Ag", "4j", 0, 0.1759, 0.5], ["Au", "2c", 0.5, 0, 0.5]], "relaxed_in": "r²SCAN", "before_relaxation": {"source": "a calculated one from the Alexandria database", "space_group": "Cmmm", "cell": {"a": 5.403, "b": 16.235, "c": 3.778}, "sites": [["La", "2a", 0, 0, 0], ["La", "4i", 0, 0.3391, 0], ["Ag", "4j", 0, 0.1738, 0.5], ["Au", "2c", 0.5, 0, 0.5]]}}, "notes_on_the_results": {"notes": ["The relaxed crystal is itself among the listed phases, one from Alexandria.", "No lower state came from starting with parallel or opposed spins."]}, "run_times": {"relaxation_and_ground_state": ["The learned potential PET-MAD, first guess at the structure, which DFT may not use (6 atoms): 13 s on 4 vCPUs (AMD EPYC).", "Our DFT code, r²SCAN single point, 13 runs: from 7 s (6 atoms, 224 k-points, light settings) to 37 s (12 atoms, 112 k-points, spin-polarised, light settings) on 4 vCPUs (AMD EPYC), summing to 3.8 min.", "Our DFT code, r²SCAN relaxation (6 atoms, 240 k-points, 5 steps): 16 s on 4 vCPUs (AMD EPYC).", "Our DFT code, r²SCAN single point with band energies (6 atoms, 270 k-points, bands at 215 k-points): 10 s on 16 vCPUs (AMD EPYC).", "Our DFT code, r²SCAN single point with density of states (6 atoms, 140 k-points, 1,120-point k-mesh for the density of states): 25 s on 4 vCPUs (AMD EPYC).", "Our DFT code, r²SCAN+SOC single point with density of states (6 atoms, 140 k-points, 1,120-point k-mesh for the density of states): 30 s on 16 vCPUs (AMD EPYC).", "Together these used 30 vCPU-minutes."]}}